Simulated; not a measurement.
{"formula": "BaAl2Te4", "space_group": "P4/nbm", "property": "point defect", "of": {"defect": "Al on Te's site"}, "method": {"name": "r²SCAN+rVV10 supercell at one k-point, searched from several starting structures in PBEsol, corrected for its size, and set against HSE06's band edges", "program": "VASP 6.6.1, with our DFT code for the band edges and the permittivity, and pydefect 0.10.1 for the correction", "known_error": "This sort of defect wasn't checked systematically, but donors' levels deeper than 0.1 eV were 0.4 eV from measured ones on average, and anion vacancies' 0.6 eV; formation energies were 0.5 eV off for Schottky and Frenkel pairs, nearly all in halides, and a like calculation of neutral oxygen vacancies was 0.8 eV off."}, "notes": ["Charges from +3 to −3 were calculated, in a supercell of 56 atoms whose images lie 13.4 Å apart. There, at one mean-value k-point, away from Γ, VASP relaxed 23 defect structures with PBEsol, and then, with r²SCAN+rVV10, the best at each charge that the defect held. A relaxation stops, often at its first step in the second functional, once it is predicted to gain under 4 meV more in the first or 8 meV in the second, and that gain is counted. One that runs out of steps may have up to 50 meV left. The size correction (after Kumagai and Oba) uses a static permittivity of 8.7 to 10.6 by axis.", "The remaining notes are on the crystal's structure and ground state.", "The gap in r²SCAN+rVV10 is typically 20 to 30% too narrow, by our tests.", "With spin–orbit coupling a gap in r²SCAN+rVV10 is usually too narrow, so it needn't be nearer the real one than the gap without."], "caution": "Some of these results are doubtful; see the notes after them.", "structure": {"origin_choice": 2, "cell": {"a": 8.551, "c": 6.709}, "sites": [["Ba", "2a", 0.25, 0.25, 0], ["Al", "2c", 0.75, 0.25, 0], ["Al", "2d", 0.75, 0.25, 0.5], ["Te", "8m", 0.0821, 0.9179, 0.2513]], "relaxed_in": "r²SCAN+rVV10", "starting_structure": "a measured one from the Crystallography Open Database"}, "values": {"host_band_gap_eV": 2.25, "stable_charges": [3, 1, 0, -1], "further_charges_may_be_stable": true, "transition_levels": [{"charges": "+3/+1", "above_valence_band_eV": 0.53, "below_conduction_band_eV": 1.72}, {"charges": "+1/0", "above_valence_band_eV": 1.3, "below_conduction_band_eV": 0.95}, {"charges": "0/-1", "above_valence_band_eV": 1.94, "below_conduction_band_eV": 0.31}], "formation_energy_with_fermi_level_at_valence_band_top_eV": {"+3": 0.71, "+2": 1.33, "+1": 1.77, "0": 3.07, "-1": 5.01, "-2": 7.28}, "formation_energy_with_fermi_level_in_mid_gap_eV": 2.89, "growth_for_these_energies": {"favours_the_defect": "most", "chemical_potentials_from_elements_at_0_K_eV": {"Al": 0.0, "Te": -1.07}, "in_equilibrium_with": ["elemental Al", "solid BaTe from the Materials Project"]}, "opposite_growth": {"chemical_potentials_from_elements_at_0_K_eV": {"Al": -1.55, "Te": 0.0}, "in_equilibrium_with": ["elemental Te", "solid BaTe₃ from the Materials Project"], "adds_to_formation_energy_eV": 2.62}, "unpaired_electrons": {"+3": 0, "+1": 0, "0": 1, "-1": 0}, "capture_of_a_carrier": {"charge_before": 0, "captures": "hole", "zero_phonon_line_eV": 1.3, "relaxation_energy_eV": 0.56, "mean_phonon_energy_meV": 19, "huang_rhys_factor": 30.1, "classical_barrier_to_nonradiative_capture_eV": 0.24, "emission_peak_if_radiative_eV": 0.74, "emission_width_at_300_K_eV": 0.41}}, "ground_state": {"method": "r²SCAN+rVV10", "program": "our DFT code", "energy_above_hull_meV_per_atom": 0, "magnetic_order": "none"}, "notes_on_the_results": {"notes": ["Aligned by the mean electrostatic potential, HSE06's valence-band top lies 0.23 eV below r²SCAN+rVV10's, and its conduction-band bottom 0.10 eV above r²SCAN+rVV10's, whose gap is 1.93 eV with the supercell's settings. These values leave out spin–orbit coupling, which narrows the ground state's gap by 0.24 eV. Unless it is said below, a deep level stays put while those edges move, so its depth changes by that edge's shift.", "The level (+3/+1) takes more than one electron at once, but there the charge +2 lies 0.09 eV higher, so near that a negative U isn't shown.", "At a charge of −1, it has 2 Al at 2.58 to 2.69 Å and 1 Ba at 3.48 Å, where Te had 2 Al at 2.63 Å and 2 Ba at 3.60 Å (of which 1 Ba is now 3.89 Å away), and lies 0.4 Å off the site. At a charge of 0, with one unpaired electron and 37% of the atoms' spin on one Al, it has 2 Al at 2.52 to 2.65 Å and 1 Ba at 3.56 Å, where Te had 2 Al at 2.63 Å and 2 Ba at 3.60 Å (of which 1 Ba is now 4.17 Å away), and lies 0.5 Å off the site. At a charge of +1, it has 2 Al at 2.48 to 2.56 Å and 1 Ba at 3.60 Å, where Te had 2 Al at 2.63 Å and 2 Ba at 3.60 Å (of which 1 Ba is now 4.89 Å away), and lies 1.3 Å off the site. At a charge of +3, it has 3 Te at 2.86 to 3.04 Å and 2 Al at 2.98 to 3.10 Å, where Te had 2 Al at 2.63 Å and 2 Ba at 3.60 Å (of which 2 Ba are now 4.88 Å away), and lies 1.6 Å off the site, and one Al atom has moved 1.8 Å away from the defect's site.", "At a charge of 0 the defect can capture a hole from the valence-band top, which frees 1.30 eV. The atoms then move, by 9.8 amu^½ Å in mass-weighted distance, and give 0.56 eV to phonons, so the emission peaks at 0.74 eV. Of that relaxation, 0.07 eV is the correction for the cell's size, mostly for the ions' polarisation beyond it. The motion and its forces are only those within the cell. By the forces that set off that motion, the phonons' mean energy is 19 meV, and so the Huang–Rhys factor is 30. That makes the band 0.24 eV wide at half its height in the cold, and 0.41 eV at 300 K. The two states' parabolas cross 0.24 eV up, which is the classical barrier to capture without light. Any error in HSE06's gap passes into these energies. Stiff modes rule the phonons' mean energy, so the Huang–Rhys factor is a lower bound. In our tests in GaN, this method's emission peaks were 0.15 to 0.9 eV too low.", "Where this defect's charge is +3 or +2, an atom has left its site, or a carrier lies some way off, so the defect has no clear centre. The size correction's point charge is then put at whichever of several places, among the defect's parts, makes the correction largest. One point charge describes so extended a defect only roughly, so those energies and their levels are less sure.", "With the Fermi level at the valence-band top, the formation energy is 10.55 eV at a charge of −3. By these runs that charge is never stable, and in a larger cell the defect may not keep it.", "No charge more positive than +3 was calculated, though it may reach one, so a level may be missing, and the formation energy too high. Only the nearest neighbours are listed, so longer bonds may be left out."]}, "run_times": {"this_property": ["Our DFT code, r²SCAN single point, 2 runs (14 atoms): 11 s (24 k-points) and 13 s (72 k-points) on 4 vCPUs (AMD EPYC).", "Our DFT code, r²SCAN single point with band energies (14 atoms, 24 k-points, bands at 34 k-points): 9 s on 16 vCPUs (AMD EPYC).", "Our DFT code, r²SCAN single point with band energies, 2 runs (14 atoms): 11 s (54 k-points, bands at 4 k-points) and 12 s (24 k-points, bands at 11 k-points) on 4 vCPUs (AMD EPYC).", "Our DFT code, HSE06 single point with band energies (14 atoms, 36 k-points, bands at 1 k-point): 1.8 min on 16 vCPUs (Intel Xeon).", "Our DFT code, r²SCAN DFPT Γ-point phonons, permittivity and Born charges with their ground state (14 atoms, 36 k-points, further k-points of its own for the field's response): 14 min on 4 vCPUs (AMD EPYC 7R32).", "pydefect, finite-size charge corrections, 28 runs: 2 to 4 s each on 4 vCPUs, summing to 67 s.", "Its runs, timed or not, include those on the perfect crystal, and any on an element, but not those behind its hull of competing phases."]}}